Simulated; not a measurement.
{"formula": "MgPd2Zn3", "space_group": "C2/c", "property": "optical response and colour of a metal", "method": {"name": "r²SCAN", "program": "dft", "known_error": "In our tests on 21 metals, its reflectance near 633 nm missed the measured one by 4 percentage points in the median, but by 19 to 28 in copper, TiN and AuAl₂, and in an earlier test by 38 in VN."}, "notes": ["The spectrum is that of independent particles, without local fields or spin–orbit coupling. The free electrons' damping isn't calculated, but taken as 0.1 eV. The transitions between bands are smeared by 0.1 eV, and their lifetimes, which would smooth peaks and dips, are left out.", "A reflectance is a flat surface's at normal incidence, and the colour is that of its mirror reflection in daylight. They and ε are means over polarisations. The film is free-standing and has that mean ε, and the sunlight is AM1.5G. The sphere is far smaller than the wavelength, and a value for a range is a mean over photon energy.", "The lowest plasmon is taken as the first energy at which ε₁ rises through zero with an ε₂ under 2, or under 5 if that zero is sharp. The strongest peak of energy loss can lie far higher. Over 8 eV ε₁ often grazes zero, so the plasmon can be many eV wide, and another zero could have counted. Its energy hasn't been tested against measurement."], "structure": {"cell": {"a": 5.299, "b": 8.286, "c": 8.201, "beta": 104.16}, "sites": [["Mg", "4e", 0, 0.1288, 0.25], ["Pd", "8f", 0.1701, 0.1279, 0.6063], ["Zn", "4e", 0, 0.617, 0.25], ["Zn", "8f", 0.16, 0.3794, 0.0662]], "relaxed_in": "r²SCAN", "starting_structure": "a calculated one from the Alexandria database"}, "values": {"unscreened_plasma_energy_of_free_electrons_eV": 5.77, "least_unscreened_plasma_energy_over_polarisations_eV": 5.12, "polarisation_of_plasmon_and_onset": "in the direction in which the crystal conducts best", "lowest_plasmon_eV": 11.47, "interband_onset_eV": null, "reflectance_percent": {"450 nm": 48, "550 nm": 58, "633 nm": 70, "650 nm": 71}, "permittivity_at_633_nm": {"ε1": -11, "ε2": 12}, "interband_ε2": {"0.5 eV": 99, "0.75 eV": 58, "1 eV": 34, "1.25 eV": 26, "1.5 eV": 18, "2 eV": 11, "3 eV": 10, "5 eV": 5.4}, "plasmonic_quality_−ε1/ε2_at_633_nm": 0.97, "colour_CIELAB": {"L*": 82, "a*": 5, "b*": 11, "C*": 12}, "sunlight_absorbed_by_an_opaque_piece_percent": 30, "daylight_through_a_10_nm_film_percent": 37, "width_of_hyperbolic_range_eV": 0.0, "absorption_of_a_small_sphere_in_water_um2_per_um3": {"400 to 700 nm": 23, "700 to 1350 nm": 3.6}, "mean_interband_ε2_from_800_to_2500_nm": 43}, "ground_state": {"method": "r²SCAN", "program": "dft", "energy_above_hull_meV_per_atom": 40, "magnetic_order": "none"}, "notes_on_the_results": {"notes": ["The free electrons' plasma energy is 5.77 eV (6.5 at 42° from a, 5.6 along b and 5.1 at 28° from c). The plasmon is given for light polarised in the direction in which the crystal conducts best. With the transitions between bands, the lowest plasmon lies at 11.47 eV, where that polarisation's ε₁ rises through zero and ε₂, with the free electrons' part, is 1.8.", "For light polarised in the direction in which the crystal conducts best, the ε₂ of the transitions between bands is already over 1 at 0.3 eV, the lowest energy that is looked at, so no onset is given. A clear window, in which it stays under 1 just above the plasmon, is looked for only where the plasmon lies under 5 eV.", "At 633 nm, by axis, ε is −13 + 9.4i nearly perpendicular to the bc plane, −11 + 11i at 7° from c and −9.6 + 14i along b. Depending on the polarisation, the reflectance runs from 65 to 75%, a contrast of 10 points.", "The absorption of a small sphere of it in water has no strong, clear peak between 0.5 and 5 eV, but rises to 96 μm² per μm³ by 5 eV. The sphere's plasmon needs ε₁ near −3.5 and a small ε₂."]}, "run_times": {"this_property": ["r²SCAN single point with independent-particle optics (12 atoms, 384 k-points, 192-point k-mesh for the optics, 158 bands, k·p interpolation between the k-points): 45 s on 16 vCPUs (AMD EPYC)."]}}